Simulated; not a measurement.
{"formula": "Mg2Pb", "space_group": "Fm-3m", "property": "relaxed structure and ground state", "method": {"name": "PBE", "program": "VASP 6.6.1", "in_general": "The crystal is relaxed with density functional theory in VASP, a plane-wave PAW code, using PBE, a GGA functional, with spin. DFT starts from a learned potential's guess (PET-MAD or PET-OMat) where that lies near the starting structure, and from the starting structure too where the guess goes far. A few collinear magnetic orders are tried wherever a moment survives, and the relaxation keeps the starting symmetry unless such an order lowers it. All this is at 0 K, for perfectly ordered crystals, without zero-point energy, spin–orbit coupling, a Hubbard U or long-range dispersion forces. VASP gives the energies, forces and stresses, and our own optimiser moves the atoms and the cell, with the stress corrected for the finite cutoff."}, "values": {"volume_Å3_per_atom": 27.63, "density_g_per_cm3": 5.12, "formation_energy_eV_per_atom": -0.061, "band_gap_eV": 0.0, "magnetic_order": "none"}, "structure": {"cell": {"a": 6.921}, "sites": [["Mg", "8c", 0.25, 0.25, 0.25], ["Pb", "4a", 0, 0, 0]], "relaxed_in": "PBE", "starting_structure": "a measured one from the Crystallography Open Database", "before_relaxation": {"space_group": "Fm-3m", "cell": {"a": 6.815}, "sites": [["Mg", "8c", 0.25, 0.25, 0.25], ["Pb", "4a", 0, 0, 0]]}}, "measured": ["Measured at an unlisted temperature: a = 6.815 Å (Fässler and Kronseder, Zeitschrift für Kristallographie - New Crystal Structures 214, 438, 1999; COD 8101623). The relaxed volume is 4.7% larger."], "notes_on_the_results": {"notes": ["Relaxed Mg₂Pb: space group Fm-3m, 3 atoms in the primitive cell, 27.63 Å³ per atom, 5.12 g/cm³", "Neighbours: Mg has 4 Pb at 3.00 Å and 6 Mg at 3.46 Å. Pb has 8 Mg at 3.00 Å [cube].", "Formation energy: −0.061 eV per atom, from hcp Mg (space group P6_3/mmc) and fcc Pb (space group Fm-3m).", "Magnetism: no moments survive from a start with parallel spins.", "Band gap (PBE): none, as the valence and conduction bands overlap, by at least 0.21 eV. The density of states at the Fermi level, averaged over about 0.1 eV, is 0.10 per eV per atom."]}, "run_times": {"this_calculation": ["VASP, PBE single point (3 atoms, 4×4×4 k-mesh, spin-polarised, light settings): 15 s on 16 vCPUs (AMD EPYC).", "The learned potential PET-OMat, finite-difference Hessian to precondition DFT's relaxation, 2 runs (3 atoms): 8 to 9 s each on 4 vCPUs (AMD EPYC).", "VASP, PBE relaxation, 2 runs (3 atoms): 15 s (6×6×6 k-mesh, 2 steps) and 1.7 min (11×11×11 k-mesh, 3 steps) on 16 vCPUs (AMD EPYC).", "VASP, PBE single point with band energies (3 atoms, 8×8×8 k-mesh, bands at 259 k-points): 46 s on 16 vCPUs (AMD EPYC).", "Together these used 49 vCPU-minutes."]}}